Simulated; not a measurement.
{"formula": "Ba4MnGa2S6F4", "space_group": "Cmce", "property": "magnetic ground state among collinear orders", "method": {"name": "r²SCAN", "program": "dft", "known_error": "On insulators without a U in our tests, it told rightly whether a magnet has a net moment or is an antiferromagnet in 124 of 135, missed measured ordered moments by 0.4 μB on average, and gave an order to 9 of 22 that really have none. Its competing phases and elements may have used one too. Put on one zero, their energies agreed within 0.13 meV per atom in nine of ten, but about one magnetic run in fifty ended in another state."}, "notes": ["The moments are spins alone, and a site's is that within a sphere whose radius is about 0.4 of its atom's shortest bond."], "caution": "Some of these results are doubtful; see the notes after them.", "values": {"magnetic_order": "antiferromagnetic", "kind_of_order_is_decided_in_this_method": true, "net_moment_μB_per_formula_unit": 0.0, "site_moments_μB": {"Mn": [4.4, -4.4]}, "list_of_orders": [{"order": "the ground state's order (spins opposed in all of the Mn–Mn pairs at 6.16 Å, half at 7.11 Å and half at 9.89 Å)", "energy_meV_per_magnetic_atom": -2.4}, {"order": "spins opposed in none of the Mn–Mn pairs at 6.16 Å, all at 7.11 Å and none at 9.89 Å", "energy_meV_per_magnetic_atom": -1.3}, {"order": "spins opposed in none of the Mn–Mn pairs at 6.16 Å, all at 7.11 Å and all at 9.89 Å", "energy_meV_per_magnetic_atom": -1.3}, {"order": "spins opposed in none of the Mn–Mn pairs at 6.16 Å, half at 7.11 Å and none at 9.89 Å", "energy_meV_per_magnetic_atom": -0.6}, {"order": "parallel spins", "energy_meV_per_magnetic_atom": 0}]}, "structure": {"cell": {"a": 18.794, "b": 6.157, "c": 12.826}, "sites": [["Ba", "16g", 0.1724, 0.2341, 0.3744], ["Mn", "4a", 0, 0, 0], ["Ga", "8f", 0, 0.1438, 0.6737], ["S", "8f", 0, 0.2305, 0.3431], ["S", "16g", 0.1, 0.2235, 0.1029], ["F", "8d", 0.2475, 0, 0], ["F", "8e", 0.25, 0.4827, 0.25]], "relaxed_in": "r²SCAN", "starting_structure": "a measured one from the Crystallography Open Database"}, "ground_state": {"method": "r²SCAN", "program": "dft", "energy_above_hull_meV_per_atom": 0}, "notes_on_the_results": {"notes": ["By their coarse meshes of k-points, the list's energies can be several meV off.", "Spins are opposed in all of the Mn–Mn pairs at 6.16 Å and in half at 7.11 Å. The spins form (110) layers 2.9 Å apart, two up and two down.", "This is the lowest state found from seven collinear starts. The list's distances and energies, per Mn, are from rougher runs with fewer k-points, on the structure relaxed from parallel spins. With the full k-points, and relaxed only where that promised a gain, this state lies 2.3 meV per Mn below parallel spins. Relaxing this order promised next to no gain, so its structure is the one to which the parallel start relaxed. The list leaves out further states, from −0.6 up.", "Without a U, the gap in r²SCAN of a compound with moments on an open d shell can be several times too narrow."]}}